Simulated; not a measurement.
{"formula": "Ti3Al5", "space_group": "P4/mmm", "property": "optical response and colour of a metal", "method": {"name": "r²SCAN", "program": "dft", "known_error": "In our tests on 21 metals, its reflectance near 633 nm missed the measured one by 4 percentage points in the median, but by 19 to 28 in copper, TiN and AuAl₂, and in an earlier test by 38 in VN."}, "notes": ["The spectrum is that of independent particles, without local fields or spin–orbit coupling. The free electrons' damping isn't calculated, but taken as 0.1 eV. The transitions between bands are smeared by 0.1 eV, and their lifetimes, which would smooth peaks and dips, are left out.", "A reflectance is a flat surface's at normal incidence, and the colour is that of its mirror reflection in daylight. They and ε are means over polarisations. The film is free-standing and has that mean ε, and the sunlight is AM1.5G. The sphere is far smaller than the wavelength, and a value for a range is a mean over photon energy.", "These are the figures of the magnetic order that is given, and can change much with that order. The plasma energy and colour can be far off if the moments are false.", "The lowest plasmon is taken as the first energy at which ε₁ rises through zero with an ε₂ under 2, or under 5 if that zero is sharp. The strongest peak of energy loss can lie far higher. Over 8 eV ε₁ often grazes zero, so the plasmon can be many eV wide, and another zero could have counted. Its energy hasn't been tested against measurement."], "caution": "The crystal's structure or ground state is in some doubt; see the notes after the results.", "structure": {"cell": {"a": 3.9, "c": 8.324}, "sites": [["Ti", "1a", 0, 0, 0], ["Ti", "1b", 0, 0, 0.5], ["Ti", "1c", 0.5, 0.5, 0], ["Al", "1d", 0.5, 0.5, 0.5], ["Al", "4i", 0, 0.5, 0.2489]], "relaxed_in": "r²SCAN", "starting_structure": "a calculated one from the Alexandria database"}, "values": {"unscreened_plasma_energy_of_free_electrons_eV": 2.81, "least_unscreened_plasma_energy_over_polarisations_eV": 2.31, "polarisation_of_plasmon_and_onset": "across c", "lowest_plasmon_eV": 16.67, "interband_onset_eV": null, "reflectance_percent": {"450 nm": 50, "550 nm": 52, "633 nm": 56, "650 nm": 56}, "permittivity_at_633_nm": {"ε1": -0.02, "ε2": 22}, "interband_ε2": {"0.5 eV": 61, "0.75 eV": 57, "1 eV": 38, "1.25 eV": 31, "1.5 eV": 26, "2 eV": 21, "3 eV": 14, "5 eV": 14}, "plasmonic_quality_−ε1/ε2_at_633_nm": 0.0, "colour_CIELAB": {"L*": 78, "a*": 0, "b*": 2, "C*": 2}, "sunlight_absorbed_by_an_opaque_piece_percent": 42, "daylight_through_a_10_nm_film_percent": 22, "width_of_hyperbolic_range_eV": 0.0, "absorption_of_a_small_sphere_in_water_um2_per_um3": {"400 to 700 nm": 14, "700 to 1350 nm": 4.8}, "mean_interband_ε2_from_800_to_2500_nm": 41}, "ground_state": {"method": "r²SCAN", "program": "dft", "energy_above_hull_meV_per_atom": 31, "magnetic_order": "antiferromagnetic"}, "notes_on_the_results": {"notes": ["The free electrons' plasma energy is 2.81 eV (3.0 across c and 2.3 along c). The plasmon is given for light polarised across c, where the crystal conducts best. That polarisation's ε₁ first rises through zero at 2.10 eV, but with an ε₂ of 16 that is too damped to count as a plasmon. The lowest zero that is sharp, or has little loss, is the plasmon at 16.67 eV.", "For light polarised across c, the ε₂ of the transitions between bands is already over 1 at 0.3 eV, the lowest energy that is looked at, so no onset is given. A clear window, in which it stays under 1 just above the plasmon, is looked for only where the plasmon lies under 5 eV.", "At 633 nm, by axis, ε is −2.3 + 18i across c and 4.5 + 29i along c. Depending on the polarisation, it reflects 55% across c and 57% along c, a contrast of 3 points by the unrounded values.", "The absorption of a small sphere of it in water has no strong, clear peak between 0.5 and 5 eV, but rises to 36 μm² per μm³ by 5 eV. The sphere's plasmon needs ε₁ near −3.5 and a small ε₂.", "From 0.41 eV to 2.10 eV, ε₁ is negative for one polarisation and positive for another, and that is the widest of several such stretches. But to count as hyperbolic it has to be larger in size than ε₂ in both, and no such range is 0.05 eV wide. Within that stretch it comes nearest at 0.55 eV, where ε is −23 + 67i across c and 16 + 50i along c.", "The remaining notes are on the crystal's structure and ground state.", "Another structure of this formula, one from Alexandria in space group I4/mmm, lies 23 meV per atom below the crystal.", "DFT often gives a metal weak moments that the real one lacks, so this one's may not be real."]}, "run_times": {"this_property": ["r²SCAN single point with independent-particle optics (16 atoms, 400 k-points, 200-point k-mesh for the optics, 159 bands, k·p interpolation between the k-points, spin-polarised): 90 s on 16 vCPUs (Intel Xeon)."]}}